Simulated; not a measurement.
{"formula": "V12CoAl3", "space_group": "Pmmm", "property": "a calculation that gave no result", "of": {"calculation": "magnetocrystalline anisotropy", "settings": {"functional": "r2SCAN", "self-consistent": false}}, "method": {"name": "magnetocrystalline anisotropy, for the crystal as relaxed in r²SCAN", "program": "dft"}, "notes": ["The remaining notes are on the crystal's structure and ground state.", "r²SCAN puts the magnetic metals Cr, Fe and Co too low in energy beside many of their compounds, so one that has been made can seem unstable, most of all where that element is among its competing phases."], "caution": "The crystal's structure or ground state is in some doubt; see the notes after the results.", "structure": {"cell": {"a": 4.72, "b": 4.719, "c": 9.535}, "sites": [["V", "2m", 0, 0.2559, 0], ["V", "2n", 0, 0.2386, 0.5], ["V", "2s", 0.5, 0, 0.1145], ["V", "2s", 0.5, 0, 0.3675], ["V", "4x", 0.257, 0.5, 0.2417], ["Co", "1f", 0.5, 0.5, 0], ["Al", "1h", 0.5, 0.5, 0.5], ["Al", "2q", 0, 0, 0.2489]], "relaxed_in": "r²SCAN", "starting_structure": "a calculated one from the Alexandria database"}, "ground_state": {"method": "r²SCAN", "program": "dft", "energy_above_hull_meV_per_atom": 79, "magnetic_order": "antiferromagnetic", "kind_of_order_is_decided_in_this_method": false}, "notes_on_the_results": {"notes": ["The anisotropy is not settled, since the spins' response to spin–orbit coupling comes out unstable. An unstable response may be the method's fault, or the calculated collinear order may be no minimum.", "The remaining notes are on the crystal's structure and ground state.", "The magnetic order is undecided, since the lowest states are too close to rank with confidence. DFT often gives a metal weak moments that the real one lacks, so this one's may not be real."]}, "run_times": {"this_calculation": ["r²SCAN single point with force-theorem magnetic anisotropy (16 atoms, 216 k-points, spin-polarised): 3.2 min on 16 vCPUs (AMD EPYC).", "pymatgen, Ewald sums of magnetic dipoles: 1 s on 4 vCPUs (AMD EPYC).", "r²SCAN single point with force-theorem magnetic anisotropy, stopped by an error, 3 runs (16 atoms, 216 k-points, 1,728-point k-mesh for the non-self-consistent bands, spin-polarised): 13 min each on 16 vCPUs (AMD EPYC), summing to 39 min.", "Together these used 11 vCPU-hours."]}}